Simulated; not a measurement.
{"formula": "V3Fe", "space_group": "Pm-3n", "property": "surface energy and work function", "of": {"face": "(1 1 1)", "terminations": ["3 V, with Fe at 0.67 Å beneath it as cut", "Fe, with 3 V at 0.67 Å beneath it as cut"]}, "method": {"name": "r²SCAN on a slab", "program": "dft", "known_error": "In our r²SCAN tests on four faces of Fe and Ni, work functions were 0.25 to 1.0 eV too low, and Fe's mean surface energy matched measurement; other magnets' are untested."}, "notes": ["Those differ slightly, which adds to the error of any difference between the runs, and can by itself fail a check.", "The surface stress is rough: in our test on one face of a metal, it went from 0.8 to 1.9 N/m with the mesh and the thickness.", "The moments are sizes, for each element's outermost atoms, however deep those lie. Each is within a sphere whose radius is about 0.4 of its atom's shortest bond, so a change in that bond at the face changes the value by that alone.", "The cut breaks 40.2 V–V (2.32 to 2.84 Å) and 32.2 V–Fe (2.59 Å) bonds per nm², for the two new faces together.", "The slab's two sides differ, so its energy and stress are their means, and any pair of numbers is in the order of the terminations.", "The slab is bare and stoichiometric. A learned potential (PET-OMat) chose its cut and starting positions, from which r²SCAN relaxed it, with its middle held. A reconstruction may have been missed, and no other thickness was tried.", "The remaining notes are on the crystal's structure and ground state.", "A real form can lie above another if it is made at high pressure or temperature. DFT can also misrank two forms, as r²SCAN puts rutile above anatase, and hcp Co above bcc.", "r²SCAN puts the magnetic metals Cr, Fe and Co too low in energy beside many of their compounds, so one that has been made can seem unstable, most of all where that element is among its competing phases.", "r²SCAN can give a metal moments that are too large, or that the real one lacks, and can choose the wrong order."], "caution": "Some of these results are doubtful; see the notes after them.", "structure": {"cell": {"a": 4.64}, "sites": [["V", "6c", 0.25, 0, 0.5], ["Fe", "2a", 0, 0, 0]], "relaxed_in": "r²SCAN", "starting_structure": "a calculated one from the Materials Project", "slab": {"atoms": 32, "thickness_A": 10.7, "surface_cell": {"a": 6.56, "b": 6.56, "gamma": 120.0}}}, "values": {"mean_surface_energy_J_per_m2": 2.92, "work_function_eV": [3.79, 4.02], "mean_tensile_surface_stress_averaged_over_directions_N_per_m": 1.8, "outer_atoms_move_out_from_slab_middle_A": [{"V": -0.01}, {"Fe": -0.18}], "moment_within_spheres_of_topmost_atoms_μB": [{"Fe": 1.73}, {"Fe": 2.68}], "their_moment_within_spheres_in_the_crystal_μB": [{"Fe": 1.62}, {"Fe": 1.62}]}, "ground_state": {"method": "r²SCAN", "program": "dft", "energy_above_hull_meV_per_atom": 13, "magnetic_order": "antiferromagnetic"}, "notes_on_the_results": {"notes": ["The slab was started in the crystal's magnetic order, and no other was tried, but the spins of some Fe atoms near a face turned over.", "Another cut of this face, which the learned potential puts about as low or lower, wasn't calculated to the end or failed a check.", "The remaining notes are on the crystal's structure and ground state.", "The crystal lies 13 meV per atom above another structure of this formula, one built by analogy with a form of Mn₃Fe, in space group P4/mmm."]}, "run_times": {"this_property": ["The learned potential PET-OMat, first guess at the structure, which DFT may not use (16 atoms): 13 s on 4 vCPUs (AMD EPYC).", "The learned potential PET-OMat, screening and relaxations of candidate slabs, 4 runs (at most 96 atoms): from 30 s (1 face) to 79 s (5 faces) on 16 vCPUs (Intel Xeon), summing to 3.4 min.", "r²SCAN relaxation in a fixed cell, 3 runs (spin-polarised, cell with vacuum): from 6.5 min (48 atoms, 36 k-points, 8 steps) to 32 min (64 atoms, 24 k-points, 17 steps) on 16 vCPUs (AMD EPYC), summing to 64 min.", "r²SCAN single point, 7 runs (spin-polarised): from 2.1 min (32 atoms, 81 k-points, cell with vacuum) to 8.2 min (64 atoms, 54 k-points, cell with vacuum) on 16 vCPUs (AMD EPYC), summing to 33 min.", "r²SCAN relaxation in a fixed cell, unfinished (96 atoms, 18 k-points, spin-polarised, cell with vacuum): 5.5 h on 16 vCPUs (AMD EPYC).", "r²SCAN relaxation in a fixed cell, with its SCF unconverged, 3 runs (spin-polarised, cell with vacuum): from 8.0 min (32 atoms, 36 k-points) to 4.4 h (64 atoms, 24 k-points) on 16 vCPUs (AMD EPYC), summing to 7.1 h.", "r²SCAN relaxation in a fixed cell (32 atoms, 36 k-points, spin-polarised, cell with vacuum, 5 steps): 28 min on 32 vCPUs (AMD EPYC).", "r²SCAN relaxation in a fixed cell, out of memory (64 atoms, 24 k-points, spin-polarised, cell with vacuum): 6 s on 32 vCPUs (AMD EPYC).", "Together these used 242 vCPU-hours.", "These runs were for 6 cuts of its faces together."]}}